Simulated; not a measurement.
{"formula": "Zn2(SO3)(SO4)", "space_group": "P-1", "property": "band gap", "method": {"name": "HSE06, without phonons or spin–orbit coupling, but for the values that name the coupling", "program": "dft", "known_error": "In our tests on crystals other than halides to which it gave 4 to 6 eV, HSE06 missed 14 measured band gaps by 0.4 eV on average, nearly always too narrow, and 28 edges of absorption by as much, either way."}, "notes": ["Coordinates of k are in the reciprocal axes of the conventional cell."], "values": {"band_gap_eV": 5.27, "gap_type": "indirect", "valence_top_at": "zone-boundary point k = (0.5, 0, 0)", "conduction_bottom_at": "Γ", "least_direct_gap_eV": 5.38, "least_direct_gap_at": "Γ", "band_gap_with_spin_orbit_eV": 5.27}, "structure": {"cell": {"a": 5.606, "b": 5.762, "c": 9.116, "alpha": 75.12, "beta": 73.52, "gamma": 84.88}, "sites": [["Zn", "2i", 0.1187, 0.2476, 0.016], ["Zn", "2i", 0.2245, 0.1015, 0.534], ["S", "2i", 0.0064, 0.5241, 0.6906], ["S", "2i", 0.4826, 0.9539, 0.8113], ["O", "2i", 0.0268, 0.796, 0.5985], ["O", "2i", 0.0813, 0.5339, 0.8433], ["O", "2i", 0.2098, 0.9787, 0.9001], ["O", "2i", 0.2267, 0.3972, 0.6024], ["O", "2i", 0.387, 0.832, 0.2092], ["O", "2i", 0.408, 0.2626, 0.1034], ["O", "2i", 0.4747, 0.9124, 0.6554]], "relaxed_in": "r²SCAN", "starting_structure": "a calculated one from the Alexandria database"}, "ground_state": {"method": "r²SCAN", "program": "dft", "energy_above_hull_meV_per_atom": 99, "band_gap_eV": 4.11, "magnetic_order": "none"}, "notes_on_the_results": {"notes": ["Spin–orbit coupling doesn't change the gap in r²SCAN on this structure, and so is taken not to change HSE06's."]}, "run_times": {"this_property": ["HSE06 single point with band energies (22 atoms, 24 k-points, bands at 5 k-points): 19 s on 16 vCPUs (AMD EPYC).", "r²SCAN+SOC single point with band energies (22 atoms, 40 k-points, with a search for the band edges over many further k-points): 18 s on 16 vCPUs (AMD EPYC).", "Together these used 9.9 vCPU-minutes.", "Of these, the runs added for a study of the band edges with spin–orbit coupling (methods run: r²SCAN+SOC) used 4.8 vCPU-minutes.", "A calculation may also rest on runs that weren't added for it."]}}